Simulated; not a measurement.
{"material": "amorphous Ta₈₉Nb₁₁ oxide", "family": "optical oxide films and glasses", "design": {"base": "Ta", "second": "Nb", "second_percent": 11, "third": null, "third_percent": 0, "fourth": null, "fourth_percent": 0}, "nominal_atomic_percent": {"Nb": 3.14, "O": 71.43, "Ta": 25.43}, "method": "One cell of this glass, which learned potentials quenched from the melt and DFT then relaxed. One cell's values scatter about the glass's. Springs kept the hot anions from pairing. So fast a quench leaves more disorder than a real glass has, and the composition may really crystallise or unmix. VASP then calculated the cells in r²SCAN+rVV10 at one k-point, without spin. A cell counts as relaxed if no force is over 0.15 eV/Å. A learned potential proposes how the ions follow a strain or a field, and directions in which it slides are pinned. That can leave one cell's modulus a fifth too high. The moduli are Voigt's averages, an upper bound. Neighbours are counted within 1.32 times the cation's usual distance to its three nearest anions, and their means are over the cations. The mean bond length averages each kind of bond's median. The formation energy is from the elements' crystals and molecules, whose runs had their own cutoff and k-meshes, with no correction. The electrons' responses are plain r²SCAN's. The spectrum is of independent electrons on a finer mesh, with the empty bands raised by HSE06's shift. Tauc's line is fitted where α is 30,000 to 200,000 per cm, and no gap is given where it ends well below the cells' lowest transitions. The index is at 633 nm, from ε∞ in a finite field, with that spectrum's dispersion.", "check_against_measurements": {"summary": "Against measurements on dense films and bulk glasses of oxides and oxynitrides, this method's mean error, and its root-mean-square error in a change, were: density 1% low and 5% (45 cases); Young's modulus 18% low and 21% (29 cases); index 1% high and 3% (34 cases); dielectric constant κ 3% low and 37% (76 cases); Tauc gap 13% low and 23% (31 cases, and 1 with no value). Over amorphous materials of all sorts, they were 1% high and 2% for 50 bond lengths, and 1% high and 13% for 53 coordination numbers. No formation energy or thermal conductivity was compared.", "properties": {"density": {"bar": "met", "least_change_taken_as_resolved": "12%"}, "Young's modulus": {"bar": "missed, with an error in a change of 21% (23% among films), against a bar of 11% and 64% for predicting no change", "least_change_taken_as_resolved": "26%"}, "refractive index": {"bar": "missed, with an error in a change of 4.1% among films, against a bar of 3.5% and 19% for predicting no change", "least_change_taken_as_resolved": "7%"}, "dielectric constant κ": {"bar": "missed, with an error in a change of 37% (45% among films), against a bar of 15% and 90% for predicting no change", "least_change_taken_as_resolved": "57%"}, "Tauc gap": {"bar": "missed, with an error in a change of 23%, against a bar of 9% and 39% for predicting no change", "least_change_taken_as_resolved": "26%"}, "mean bond length": {"bar": "missed, with an error in a change of 2.7% among films, against a bar of 2% and 22% for predicting no change", "least_change_taken_as_resolved": "4%"}, "mean coordination number": {"bar": "missed, with an error in a change of 13% (15% among films), against a bar of 10% and 69% for predicting no change", "least_change_taken_as_resolved": "17%"}}}, "atoms_in_the_cell": {"Nb": 3, "O": 70, "Ta": 25}, "density_g_per_cm3": 7.036, "youngs_modulus_gpa": 78.129, "mean_coordination": 5.393, "mean_bond_length_angstrom": 1.931, "formation_energy_ev_per_atom": -3.0, "static_dielectric_constant": 21.614, "refractive_index": 2.119, "tauc_gap_ev": 4.577, "bulk_modulus_gpa": 54.392, "shear_modulus_gpa": 30.989, "electronic_dielectric_constant": 4.297, "hse06_gap_between_levels_at_gamma_ev": 4.654, "failures": [], "structure_from_the_learned_potential": {"cubic_cell_side_angstrom": 11.199, "positions_angstrom": {"Nb": [[6.424, 4.397, 1.552], [3.699, 9.247, 3.725], [1.332, 1.877, 1.69]], "O": [[6.474, 7.462, 9.338], [9.39, 5.515, 5.847], [10.889, 1.526, 9.623], [5.925, 3.544, 5.38], [10.694, 2.536, 1.206], [0.854, 0.018, 1.336], [7.089, 10.158, 5.011], [2.687, 7.754, 4.354], [10.901, 9.115, 0.24], [7.353, 9.894, 10.083], [3.893, 5.864, 9.826], [8.694, 1.083, 5.322], [10.802, 3.428, 8.043], [7.987, 5.356, 0.262], [1.546, 3.853, 2.372], [8.545, 9.806, 2.61], [9.079, 5.844, 8.48], [4.67, 2.465, 9.04], [1.938, 7.781, 10.346], [9.267, 3.517, 10.183], [9.518, 0.601, 7.69], [10.058, 9.66, 5.525], [6.254, 1.127, 6.459], [3.182, 1.519, 1.772], [7.568, 1.529, 9.587], [4.352, 4.391, 7.372], [4.811, 7.873, 2.723], [11.193, 9.174, 2.936], [9.993, 4.914, 2.646], [7.969, 3.247, 1.587], [4.767, 8.588, 11.124], [0.488, 7.693, 5.937], [9.323, 11.006, 0.224], [9.835, 0.713, 3.013], [2.346, 10.585, 10.323], [6.33, 9.606, 7.67], [10.015, 9.468, 8.572], [2.545, 2.614, 6.242], [3.266, 5.1, 4.852], [1.298, 9.998, 7.792], [3.982, 1.889, 4.382], [2.478, 6.305, 1.442], [0.627, 0.635, 6.157], [1.749, 2.586, 11.074], [4.962, 11.15, 9.578], [4.695, 9.186, 5.262], [5.722, 1.091, 0.866], [3.782, 11.179, 6.734], [1.224, 1.721, 3.652], [4.744, 10.719, 2.97], [5.379, 5.926, 0.916], [6.624, 4.918, 8.924], [8.414, 3.538, 4.504], [11.074, 5.27, 0.473], [7.125, 5.464, 3.062], [2.704, 8.956, 1.674], [9.097, 7.286, 3.993], [5.252, 3.359, 2.474], [2.733, 6.781, 7.274], [3.909, 9.06, 8.577], [0.582, 6.496, 3.708], [0.816, 5.038, 6.12], [0.333, 6.386, 8.44], [5.7, 3.52, 10.945], [8.837, 7.703, 10.571], [1.932, 4.438, 9.072], [6.76, 1.26, 3.435], [8.292, 3.098, 7.379], [2.293, 1.368, 8.572], [2.438, 10.544, 4.345]], "Ta": [[5.813, 1.541, 10.255], [2.136, 6.362, 9.012], [1.214, 2.635, 9.313], [9.232, 2.156, 8.819], [2.148, 1.086, 5.1], [1.971, 6.473, 5.53], [9.567, 3.941, 0.787], [0.891, 5.489, 2.056], [4.912, 4.372, 9.212], [9.194, 9.485, 10.231], [5.694, 10.519, 6.258], [8.105, 0.064, 3.851], [4.047, 3.621, 5.66], [10.527, 5.178, 7.312], [1.6, 9.348, 0.225], [7.489, 2.49, 5.814], [8.75, 5.304, 3.984], [2.929, 10.683, 8.396], [10.169, 10.514, 1.858], [10.742, 10.532, 7.048], [4.14, 7.288, 1.153], [5.64, 9.155, 9.516], [4.892, 1.364, 2.618], [7.854, 6.217, 9.787], [10.668, 8.142, 4.389]]}}, "structure_relaxed_by_dft": {"cubic_cell_side_angstrom": 11.181, "positions_angstrom": {"Nb": [[6.414, 4.401, 1.56], [3.731, 9.202, 3.685], [1.349, 1.884, 1.718]], "O": [[6.459, 7.453, 9.335], [9.357, 5.509, 5.838], [10.885, 1.586, 9.647], [5.925, 3.572, 5.365], [10.685, 2.512, 1.203], [0.855, 0.01, 1.319], [7.08, 10.107, 5.013], [2.609, 7.807, 4.36], [10.859, 9.119, 0.189], [7.33, 9.893, 10.069], [3.89, 5.917, 9.883], [8.709, 1.041, 5.355], [10.798, 3.454, 8.049], [7.957, 5.35, 0.298], [1.557, 3.836, 2.374], [8.5, 9.796, 2.564], [9.056, 5.853, 8.466], [4.627, 2.462, 9.045], [1.954, 7.81, 10.393], [9.214, 3.533, 10.159], [9.588, 0.604, 7.698], [10.021, 9.681, 5.409], [6.226, 1.114, 6.425], [3.194, 1.478, 1.808], [7.555, 1.533, 9.54], [4.342, 4.405, 7.378], [4.78, 7.796, 2.697], [11.167, 9.122, 2.835], [9.975, 4.91, 2.625], [7.944, 3.217, 1.593], [4.777, 8.608, 11.109], [0.433, 7.695, 5.945], [9.301, 11.014, 0.176], [9.83, 0.694, 3.022], [2.364, 10.561, 10.311], [6.333, 9.594, 7.651], [9.938, 9.391, 8.483], [2.548, 2.634, 6.237], [3.257, 5.138, 4.86], [1.269, 9.949, 7.808], [4.007, 1.881, 4.39], [2.442, 6.299, 1.441], [0.66, 0.579, 6.133], [1.806, 2.557, 11.075], [4.928, 11.137, 9.531], [4.695, 9.111, 5.258], [5.743, 1.076, 0.874], [3.731, 11.154, 6.685], [1.243, 1.695, 3.657], [4.832, 10.682, 3.003], [5.362, 5.91, 0.91], [6.582, 4.9, 8.942], [8.437, 3.509, 4.465], [11.052, 5.238, 0.457], [7.088, 5.443, 3.082], [2.734, 8.972, 1.696], [9.072, 7.279, 3.965], [5.234, 3.342, 2.469], [2.731, 6.803, 7.277], [3.886, 9.018, 8.548], [0.573, 6.471, 3.718], [0.81, 5.043, 6.113], [0.348, 6.382, 8.466], [5.675, 3.501, 10.943], [8.796, 7.691, 10.57], [1.999, 4.456, 9.092], [6.779, 1.3, 3.525], [8.294, 3.07, 7.319], [2.279, 1.349, 8.548], [2.496, 10.546, 4.287]], "Ta": [[5.807, 1.54, 10.235], [2.145, 6.416, 9.037], [1.25, 2.654, 9.316], [9.23, 2.17, 8.786], [2.199, 1.063, 5.115], [1.958, 6.49, 5.543], [9.543, 3.912, 0.785], [0.867, 5.467, 2.057], [4.855, 4.376, 9.233], [9.175, 9.461, 10.177], [5.656, 10.479, 6.231], [8.106, 0.036, 3.873], [4.044, 3.645, 5.655], [10.511, 5.197, 7.312], [1.578, 9.407, 0.292], [7.469, 2.462, 5.748], [8.732, 5.295, 3.985], [2.913, 10.654, 8.388], [10.122, 10.502, 1.815], [10.726, 10.466, 6.997], [4.1, 7.271, 1.089], [5.628, 9.159, 9.483], [4.919, 1.352, 2.626], [7.822, 6.197, 9.782], [10.653, 8.128, 4.336]]}}, "run_times": ["melt and quench on the learned potential PET-MAD-S 1.6 (with VASP's single points, to correct its pressure), 6 runs (98 atoms): 4,353 to 10,570 s each on 4 vCPUs (AMD EPYC, Intel Xeon).", "r²SCAN+rVV10 relaxation in VASP, 6 runs (98 atoms): 532 to 1,570 s each on 16 vCPUs (AMD EPYC, Intel Xeon).", "r²SCAN response to a field in VASP, 4 runs (98 atoms): 1,392 to 4,024 s each on 16 vCPUs (AMD EPYC, Intel Xeon).", "r²SCAN+rVV10 force constants in VASP, 4 runs (98 atoms): 490 to 1,054 s each on 16 vCPUs (AMD EPYC, Intel Xeon).", "r²SCAN+rVV10 elastic constants in VASP, 6 runs (98 atoms): 915 to 1,708 s each on 16 vCPUs (AMD EPYC, Intel Xeon).", "HSE06 levels in VASP, 4 runs (98 atoms): 247 to 406 s each on 16 vCPUs (AMD EPYC, Intel Xeon).", "r²SCAN optical spectrum in VASP, 4 runs (98 atoms): 523 to 1,354 s each on 16 vCPUs (AMD EPYC, Intel Xeon)."]}